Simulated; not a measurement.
{"material": "amorphous SiO₂/largely crystalline HfO₂ with an oxide layer of 75% Al and 25% Li", "family": "dipole layers between amorphous silica and largely crystalline hafnia", "design": {"dopant": "Al", "codopant": "Li", "share": 25}, "added_cations_1e14_per_cm2": {"Al": 5.44, "Li": 1.81}, "method": "Learned potentials made this structure. NEP89 quenched the two films, and PET-MAD relaxed them, and then, with every mass set to 25 u, melted the middle of the stack at 5000 K, held it at 3200 K for 4.5 ps, cooled it to 1400 K in 9 ps and then to 100 K, and relaxed it. r²SCAN at 500 eV (PAW, Γ point, dipole correction) then relaxed it for up to 12 steps, towards 0.12 eV/Å. Atoms tagged 0 stayed where the potentials put them, and those tagged 2 moved as one body. The undoped stacks' and crystalline oxides' values were calculated beforehand in the DFT code, with the same PAW files. A threshold shift is the vacuum step of a blank, which is the same stack with a layer of HfO₂, less this stack's.", "check_against_measurements": "This method missed its check: for six elements, differences between mean shifts were 0.32 V off, where 0.25 was allowed and predicting no change gives 0.44. That supports a large change's direction, and not its size. The other quantities are unchecked. Measured with Al alone, in other stacks: +40 mV for each 10¹⁴/cm² (Suarez-Segovia et al., IEEE Electron Device Letters), and +0.12 V for 0.56 nm of its oxide (Zheng et al., IEEE Transactions on Electron Devices, 2022). No measured shift was compared for Li.", "limits": "There is no silicon channel, gate metal or fixed charge, and the layer was put at the interface by hand. The potentials have no explicit long-range electrostatics. PET-MAD's energies favour large dipoles more than r²SCAN's do, so it probably exaggerates differences between layers. The slab's free faces can set its gap. The melt's height is fixed by an assumed volume for each oxide, which the added thickness mostly repeats.", "note": "This is one small glass. Its step scatters from glass to glass by 0.6 to 1.2 V, depending on the layer, so only the mean of many is a prediction. A state's shares are as the DFT code divides it among the atoms, and another division would give other shares.", "zero_of_the_shifts": "The blank only adds HfO₂ to HfO₂, which should shift nothing, yet its vacuum step lies 0.26 ± 0.05 V from that of the stack with no layer, for an unknown cause. So the zero of these shifts is unsure by about that much, and those from the blank were mostly more negative than the measured ones.", "threshold_shift_of_all_cells_V": {"mean": -0.305, "standard_error": 0.081, "cells": 128, "mean_from_the_stack_with_no_layer": -0.041}, "r2SCAN": {"vacuum_step_hafnia_less_silica_eV": -0.783, "slab_gap_eV": 4.103, "highest_filled_state_shares": {"Si": 0.0, "O": 0.95, "Hf": 0.05, "Al": 0.0, "Li": 0.0}, "lowest_empty_state_shares": {"Si": 0.03, "O": 0.5, "Hf": 0.35, "Al": 0.1, "Li": 0.02}, "threshold_shift_V": -0.743, "largest_force_left_eV_per_angstrom": 0.057, "dopants": {"Al": {"effective_coordination_number": 4.38, "oxygen_bond_angstrom": 1.811, "share_of_its_oxygens_on_Si": 0.5, "share_of_its_oxygens_on_Hf": 0.67}, "Li": {"effective_coordination_number": 2.69, "oxygen_bond_angstrom": 2.037, "share_of_its_oxygens_on_Si": 0.83, "share_of_its_oxygens_on_Hf": 0.17}}, "Si_O_Si_bridges": 39, "oxygens_on_one_Si": 19, "O_O_bonds": 0}, "structure_from_the_learned_potentials": {"cell_angstrom": [10.5, 10.5, 28.0], "elements": "Si Si O O Si O Si O Si Si O O O O O O Si O O Si O O Si O O O O O Si O O O O Si O O Si Si O O Si O Si Si O O Si Si O O O O O O Si O O O O O O O Si O O Si O Si Si O O Si O O O Hf Hf O Hf Hf O Hf Hf O O O O O O Hf O O O O O O O O O Hf Hf O O O Hf Hf O O O Hf O O O O Hf O Hf O O Hf Hf O Hf Hf Hf Hf O O O O O Hf O Hf O O O O O Hf O O O Hf O O Al Li Al Li Al O O Al O O Al Al O O O O", "tags": "101011110001111000100001101100000001100111100011101010011100011000010001112212221112122122111221222121121112122221211122121121211122221121211122111111111111111111", "positions_angstrom": [[10.216, 5.108, 10.918], [3.743, 7.962, 6.154], [1.351, 6.749, 16.78], [6.683, 7.696, 8.049], [10.268, 5.707, 13.397], [1.259, 7.832, 9.521], [5.119, 8.402, 17.501], [2.696, 5.621, 9.23], [7.82, 4.75, 7.207], [2.595, 2.684, 7.483], [5.491, 1.182, 6.32], [0.516, 10.116, 12.905], [6.095, 6.53, 10.496], [0.125, 3.975, 16.87], [6.581, 9.845, 10.122], [7.615, 5.301, 8.725], [2.109, 6.927, 8.463], [10.08, 1.79, 8.32], [8.132, 8.83, 15.069], [6.416, 6.373, 8.933], [4.412, 10.348, 8.282], [3.906, 3.559, 7.803], [4.159, 0.345, 6.746], [2.088, 8.175, 14.011], [6.977, 6.634, 14.003], [9.396, 4.462, 7.044], [6.502, 4.358, 11.971], [4.535, 0.871, 10.711], [6.806, 7.455, 6.437], [1.114, 6.364, 7.331], [6.284, 1.548, 8.817], [2.072, 2.208, 8.92], [2.573, 7.153, 5.302], [4.028, 4.717, 8.924], [5.128, 5.672, 8.271], [0.148, 3.798, 10.077], [10.083, 7.882, 9.552], [6.64, 1.864, 7.251], [7.368, 5.939, 6.182], [0.859, 5.653, 12.041], [10.202, 0.902, 12.264], [9.183, 4.85, 12.212], [1.983, 9.638, 13.388], [9.496, 8.738, 6.509], [3.752, 9.564, 5.854], [1.523, 3.654, 6.81], [3.872, 0.579, 12.143], [0.541, 2.27, 9.546], [4.436, 4.336, 10.464], [0.493, 5.216, 5.114], [9.423, 4.741, 14.609], [6.892, 3.44, 6.974], [2.512, 0.228, 14.519], [9.544, 8.254, 8.07], [1.056, 6.641, 5.739], [9.764, 6.317, 9.974], [9.416, 8.907, 10.543], [8.666, 0.624, 11.997], [3.296, 7.754, 7.718], [2.926, 1.389, 6.593], [8.011, 1.134, 6.854], [0.002, 2.055, 13.474], [5.402, 5.338, 11.362], [10.473, 7.84, 5.557], [5.292, 7.533, 5.822], [9.605, 1.288, 6.826], [10.063, 10.273, 6.444], [5.472, 0.313, 9.499], [0.107, 3.94, 6.106], [7.954, 8.522, 5.967], [10.096, 2.412, 5.717], [8.054, 7.914, 13.748], [6.244, 1.006, 16.985], [8.38, 8.996, 18.12], [1.763, 3.932, 21.069], [8.482, 0.43, 22.451], [7.493, 4.484, 13.661], [4.481, 7.436, 20.875], [3.236, 0.433, 22.46], [5.897, 2.182, 21.35], [3.553, 8.053, 17.573], [4.65, 0.819, 18.725], [4.48, 0.455, 15.364], [9.733, 3.935, 20.865], [8.057, 3.58, 17.436], [9.732, 0.433, 20.869], [4.532, 2.186, 22.827], [5.754, 5.435, 19.27], [4.482, 0.436, 20.873], [0.649, 5.683, 21.35], [0.949, 5.855, 14.583], [6.159, 7.204, 17.242], [4.905, 0.414, 13.394], [9.731, 7.434, 20.866], [1.762, 7.434, 21.07], [0.423, 1.356, 10.863], [9.78, 2.185, 22.825], [7.34, 9.184, 22.874], [7.339, 5.678, 22.88], [7.694, 9.977, 16.601], [5.897, 9.183, 21.353], [4.452, 6.138, 12.434], [1.076, 1.922, 15.745], [2.089, 2.183, 22.886], [9.45, 7.48, 18.78], [1.812, 2.296, 17.62], [7.605, 2.9, 14.89], [2.09, 9.183, 22.885], [0.383, 2.483, 19.035], [3.234, 7.433, 22.462], [7.011, 0.432, 21.059], [4.482, 3.94, 20.875], [1.762, 0.433, 21.072], [3.012, 9.652, 12.119], [0.649, 2.182, 21.354], [5.738, 2.345, 19.234], [7.016, 5.511, 17.782], [8.33, 5.707, 19.28], [9.781, 9.179, 22.825], [8.486, 7.429, 22.452], [9.659, 4.144, 18.752], [7.338, 2.18, 22.874], [2.135, 7.144, 18.656], [4.271, 4.065, 18.848], [0.648, 9.182, 21.354], [3.966, 4.098, 15.434], [7.012, 3.933, 21.06], [2.92, 3.872, 17.131], [4.965, 2.366, 15.384], [3.179, 2.238, 19.13], [7.008, 7.43, 21.067], [3.234, 3.932, 22.461], [9.78, 5.68, 22.822], [8.485, 3.93, 22.45], [0.412, 5.779, 19.148], [5.457, 9.381, 18.793], [4.531, 5.683, 22.837], [2.607, 3.542, 14.164], [2.088, 5.683, 22.881], [9.653, 2.608, 15.503], [3.348, 0.779, 17.108], [9.115, 6.329, 17.01], [4.533, 9.185, 22.831], [5.894, 5.68, 21.358], [7.454, 8.657, 12.501], [8.941, 0.971, 16.268], [1.81, 1.944, 14.045], [3.064, 3.543, 12.207], [7.964, 9.683, 11.201], [2.483, 6.971, 11.972], [5.189, 6.346, 14.036], [3.808, 6.284, 15.143], [2.755, 1.736, 12.446], [2.192, 6.965, 15.23], [5.43, 9.3, 16.12], [9.479, 7.137, 13.491], [6.592, 2.71, 16.456], [10.489, 5.63, 16.15], [0.662, 8.552, 19.066], [5.65, 4.695, 14.445], [5.565, 4.131, 17.072], [3.065, 5.562, 19.199]]}, "structure_after_r2SCAN": {"cell_angstrom": [10.5, 10.5, 28.0], "elements": "Si Si O O Si O Si O Si Si O O O O O O Si O O Si O O Si O O O O O Si O O O O Si O O Si Si O O Si O Si Si O O Si Si O O O O O O Si O O O O O O O Si O O Si O Si Si O O Si O O O Hf Hf O Hf Hf O Hf Hf O O O O O O Hf O O O O O O O O O Hf Hf O O O Hf Hf O O O Hf O O O O Hf O Hf O O Hf Hf O Hf Hf Hf Hf O O O O O Hf O Hf O O O O O Hf O O O Hf O O Al Li Al Li Al O O Al O O Al Al O O O O", "tags": "101011110001111000100001101100000001100111100011101010011100011000010001112212221112122122111221222121121112122221211122121121211122221121211122111111111111111111", "positions_angstrom": [[10.278, 5.058, 10.858], [3.743, 7.962, 6.154], [1.388, 6.5, 16.702], [6.683, 7.696, 8.049], [10.32, 5.567, 13.326], [1.275, 7.864, 9.487], [5.19, 8.07, 17.323], [2.695, 5.614, 9.218], [7.82, 4.75, 7.207], [2.595, 2.684, 7.483], [5.491, 1.182, 6.32], [0.545, 9.931, 12.809], [6.1, 6.511, 10.498], [0.196, 3.752, 16.752], [6.639, 9.786, 10.05], [7.615, 5.301, 8.725], [2.109, 6.927, 8.463], [10.08, 1.79, 8.32], [8.212, 8.661, 15.0], [6.416, 6.373, 8.933], [4.412, 10.348, 8.282], [3.906, 3.559, 7.803], [4.159, 0.345, 6.746], [2.128, 7.94, 13.91], [7.083, 6.452, 13.958], [9.396, 4.462, 7.044], [6.555, 4.272, 11.888], [4.577, 0.753, 10.684], [6.806, 7.455, 6.437], [1.114, 6.364, 7.331], [6.284, 1.548, 8.817], [2.072, 2.208, 8.92], [2.573, 7.153, 5.302], [4.028, 4.717, 8.924], [5.128, 5.672, 8.271], [0.188, 3.735, 10.045], [10.113, 7.849, 9.531], [6.64, 1.864, 7.251], [7.368, 5.939, 6.182], [0.914, 5.574, 11.979], [10.23, 0.74, 12.202], [9.236, 4.76, 12.127], [2.0, 9.417, 13.292], [9.496, 8.738, 6.509], [3.752, 9.564, 5.854], [1.523, 3.654, 6.81], [3.9, 0.324, 12.067], [0.553, 2.215, 9.542], [4.443, 4.318, 10.457], [0.493, 5.216, 5.114], [9.465, 4.577, 14.52], [6.892, 3.44, 6.974], [2.563, -0.013, 14.419], [9.544, 8.254, 8.07], [1.056, 6.641, 5.739], [9.841, 6.263, 9.905], [9.433, 8.832, 10.545], [8.68, 0.501, 11.977], [3.296, 7.754, 7.718], [2.926, 1.389, 6.593], [8.011, 1.134, 6.854], [0.055, 1.878, 13.394], [5.452, 5.289, 11.355], [10.473, 7.84, 5.557], [5.292, 7.533, 5.822], [9.605, 1.288, 6.826], [10.063, 10.273, 6.444], [5.519, 0.263, 9.465], [0.107, 3.94, 6.106], [7.954, 8.522, 5.967], [10.096, 2.412, 5.717], [8.123, 7.744, 13.679], [6.287, 0.708, 16.765], [8.46, 8.694, 18.05], [1.858, 3.567, 20.919], [8.578, 0.066, 22.301], [7.573, 4.286, 13.568], [4.576, 7.072, 20.726], [3.331, 0.068, 22.311], [5.992, 1.818, 21.2], [3.622, 7.756, 17.491], [4.736, 0.468, 18.6], [4.565, 0.168, 15.23], [9.828, 3.57, 20.715], [8.169, 3.264, 17.211], [9.827, 0.069, 20.719], [4.627, 1.822, 22.677], [5.857, 5.084, 19.118], [4.577, 0.072, 20.723], [0.744, 5.318, 21.201], [1.017, 5.637, 14.496], [6.18, 6.835, 17.035], [4.963, 0.088, 13.274], [9.826, 7.069, 20.716], [1.857, 7.07, 20.921], [0.431, 1.24, 10.807], [9.875, 1.821, 22.675], [7.435, 8.819, 22.725], [7.434, 5.314, 22.73], [7.789, 9.729, 16.561], [5.992, 8.818, 21.203], [4.549, 6.037, 12.491], [1.137, 1.686, 15.631], [2.184, 1.818, 22.736], [9.539, 7.162, 18.642], [1.927, 1.902, 17.499], [7.683, 2.628, 14.709], [2.185, 8.819, 22.735], [0.477, 2.133, 18.878], [3.329, 7.068, 22.313], [7.106, 0.068, 20.909], [4.577, 3.576, 20.725], [1.857, 0.068, 20.923], [3.019, 9.414, 12.007], [0.744, 1.818, 21.204], [5.848, 1.966, 19.08], [7.107, 5.181, 17.618], [8.427, 5.35, 19.115], [9.876, 8.814, 22.675], [8.58, 7.065, 22.302], [9.759, 3.806, 18.625], [7.433, 1.816, 22.724], [2.227, 6.817, 18.57], [4.366, 3.72, 18.704], [0.743, 8.818, 21.204], [4.034, 3.846, 15.316], [7.107, 3.568, 20.91], [3.02, 3.486, 16.998], [5.019, 2.102, 15.189], [3.282, 1.882, 19.02], [7.103, 7.066, 20.917], [3.329, 3.568, 22.312], [9.876, 5.316, 22.672], [8.58, 3.566, 22.3], [0.504, 5.436, 19.015], [5.607, 9.051, 18.589], [4.626, 5.319, 22.687], [2.689, 3.326, 14.035], [2.184, 5.319, 22.732], [9.688, 2.377, 15.462], [3.425, 0.427, 16.977], [9.147, 6.096, 16.864], [4.628, 8.821, 22.681], [5.99, 5.316, 21.208], [7.492, 8.496, 12.45], [9.037, 0.718, 16.233], [1.858, 1.733, 13.947], [3.209, 3.26, 12.07], [7.97, 9.576, 11.183], [2.624, 6.796, 12.156], [5.308, 6.178, 14.095], [3.856, 6.047, 15.11], [2.796, 1.487, 12.376], [2.243, 6.746, 15.168], [5.451, 8.96, 15.94], [9.569, 7.015, 13.437], [6.643, 2.414, 16.241], [10.531, 5.39, 16.039], [0.747, 8.236, 18.957], [5.776, 4.512, 14.438], [5.652, 3.789, 16.946], [3.157, 5.209, 19.03]]}, "run_times": ["melt and quench of 2 cells with the learned potential PET-MAD, 64 runs (162 atoms): 2,732 to 5,122 s each on 4 vCPUs (AMD EPYC, Intel Xeon).", "r²SCAN relaxation, 128 runs (162 atoms): 128 to 1,038 s each on 16 vCPUs (AMD EPYC, Intel Xeon).", "HSE06 single point, 4 runs (162 atoms): 562 to 957 s each on 16 vCPUs (AMD EPYC, Intel Xeon)."]}